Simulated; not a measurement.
{"formula": "Dy2O3", "space_group": "C2/m", "property": "quasiparticle band gap", "method": {"name": "G₀W₀ from r²SCAN, without phonons or spin–orbit coupling", "program": "our DFT code", "known_error": "In our tests on five crystals with 4f electrons in the core, to which it gave 4 to 7 eV, G₀W₀ from r²SCAN lay 0.4 to 2.2 eV above the measured gap, mostly an edge of absorption, which real 4f levels can lower."}, "notes": ["The 4f electrons of Dy are held in the core, so this is the gap between the other bands, and any 4f level inside it is missed. There is no harder PAW file with that core, so every run has the usual one for Dy.", "Excitons absorb light below this gap: by some tens of meV in a covalent semiconductor, by up to several tenths of an eV in an oxide, and by 1 to 4 eV where molecular ions or separate groups, such as NO₂⁻ or VO₄³⁻, hold them.", "Our DFT code gives the quasiparticle levels, and our own scripts extrapolate them in plane waves and k-points and interpolate them onto a denser mesh of k-points.", "Coordinates of k are in the reciprocal axes of the conventional cell.", "The remaining notes are on the crystal's structure and ground state.", "Dy is calculated as trivalent, with its 4f electrons held in the core, so their moment and levels are left out. Its PAW file is pslibrary's, regenerated with an added f projector that was set by agreement with VASP."], "caution": "The crystal's structure or ground state is in some doubt; see the notes after the results.", "values": {"band_gap_eV": 6.26, "gap_type": "indirect", "valence_top_at": "Γ", "conduction_bottom_at": "zone-boundary point k = (1, 0, 0)", "least_direct_gap_eV": 6.44, "least_direct_gap_at": "Γ", "numerical_error_eV": 0.09, "quasiparticle_weight_at_valence_top": 0.78, "quasiparticle_weight_at_conduction_bottom": 0.84, "gap_between_the_same_states_in_r²SCAN_eV": 4.56, "gap_between_the_same_states_with_bare_exchange_eV": 14.0}, "measured": ["Measured on Dy2O3 (Ia-3): band gap 5.0 eV.", "Measured on Dy2O3 (Ia-3): band gap 4.9 eV.", "Measured on Dy2O3 (Ia-3): band gap 4.8 eV."], "structure": {"cell": {"a": 13.91, "b": 3.486, "c": 8.596, "beta": 100.07}, "sites": [["Dy", "4i", 0.135, 0, 0.487], ["Dy", "4i", 0.1907, 0, 0.1373], ["Dy", "4i", 0.4669, 0, 0.1869], ["O", "2a", 0, 0, 0], ["O", "4i", 0.0287, 0, 0.6564], ["O", "4i", 0.2941, 0, 0.3764], ["O", "4i", 0.3251, 0, 0.0299], ["O", "4i", 0.3721, 0, 0.7175]], "relaxed_in": "r²SCAN", "starting_structure": "a calculated one from the Open Quantum Materials Database"}, "ground_state": {"method": "r²SCAN", "program": "our DFT code", "energy_above_hull_meV_per_atom": 27, "band_gap_eV": 4.56, "magnetic_order_without_4f_moments": "none"}, "notes_on_the_results": {"notes": ["On 36 k-points, with the screening and the empty bands cut off at 100 eV, G₀W₀'s gap is an unconverged 5.79 eV. Extrapolating the mesh, from 15 and 36 points, changes that by −0.01 eV. Extrapolating the basis, by runs with harder PAW files and cutoffs of up to 260 eV on a coarser mesh, and by a remainder that is fitted to higher cutoffs in small cells, changes it by +0.47 eV. The numerical error is about ±0.09 eV, mostly from the basis.", "The remaining notes are on the crystal's structure and ground state.", "The crystal lies 27 meV per atom above another structure of this formula, one from the Materials Project in space group Ia-3."]}, "run_times": {"this_property": ["Our DFT code, G₀W₀@r²SCAN quasiparticle energies with their ground state, 4 runs (15 atoms): from 15 s (3 k-points, 526 bands, 100 eV screening cutoff) to 39 s (3 k-points, 1,047 bands, 165 eV screening cutoff) on 4 vCPUs, summing to 1.8 min.", "Our DFT code, G₀W₀@r²SCAN quasiparticle energies with their ground state, 2 runs (15 atoms): 33 s (3 k-points, 2,013 bands, 260 eV screening cutoff) and 40 s (36 k-points, 526 bands, 100 eV screening cutoff) on 16 vCPUs (AMD EPYC).", "Our DFT code, r²SCAN single point with band energies (15 atoms, 60 k-points, bands at 15 k-points): 14 s on 4 vCPUs (AMD EPYC).", "Together these used 27 vCPU-minutes."]}}